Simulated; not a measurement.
{"material": "amorphous SiO₂/largely crystalline HfO₂ with an oxide layer of 75% Sn and 25% Ag", "family": "dipole layers between amorphous silica and largely crystalline hafnia", "design": {"dopant": "Sn", "codopant": "Ag", "share": 25}, "added_cations_1e14_per_cm2": {"Ag": 1.81, "Sn": 5.44}, "method": "Learned potentials made this structure. NEP89 quenched the two films, and PET-MAD relaxed them, and then, with every mass set to 25 u, melted the middle of the stack at 5000 K, held it at 3200 K for 4.5 ps, cooled it to 1400 K in 9 ps and then to 100 K, and relaxed it. r²SCAN at 500 eV (PAW, Γ point, dipole correction) then relaxed it for up to 12 steps, towards 0.12 eV/Å. Atoms tagged 0 stayed where the potentials put them, and those tagged 2 moved as one body. The undoped stacks' and crystalline oxides' values were calculated beforehand in the DFT code, with the same PAW files. A threshold shift is the vacuum step of a blank, which is the same stack with a layer of HfO₂, less this stack's.", "check_against_measurements": "This method missed its check: for six elements, differences between mean shifts were 0.32 V off, where 0.25 was allowed and predicting no change gives 0.44. That supports a large change's direction, and not its size. The other quantities are unchecked. No measured shift was compared for Ag. No measured shift was compared for Sn.", "limits": "There is no silicon channel, gate metal or fixed charge, and the layer was put at the interface by hand. The potentials have no explicit long-range electrostatics. PET-MAD's energies favour large dipoles more than r²SCAN's do, so it probably exaggerates differences between layers. The slab's free faces can set its gap. The melt's height is fixed by an assumed volume for each oxide, which the added thickness mostly repeats.", "note": "This is one small glass. Its step scatters from glass to glass by 0.6 to 1.2 V, depending on the layer, so only the mean of many is a prediction. A state's shares are as the DFT code divides it among the atoms, and another division would give other shares.", "zero_of_the_shifts": "The blank only adds HfO₂ to HfO₂, which should shift nothing, yet its vacuum step lies 0.26 ± 0.05 V from that of the stack with no layer, for an unknown cause. So the zero of these shifts is unsure by about that much, and those from the blank were mostly more negative than the measured ones. This layer's mean shift is negative from the blank and positive from the stack with no layer, so the calculation doesn't show which way it moves a threshold.", "threshold_shift_of_all_cells_V": {"mean": -0.268, "standard_error": 0.071, "cells": 116, "mean_from_the_stack_with_no_layer": 0.018}, "r2SCAN": {"vacuum_step_hafnia_less_silica_eV": -1.869, "slab_gap_eV": 1.7, "highest_filled_state_shares": {"O": 0.35, "Si": 0.02, "Hf": 0.0, "Sn": 0.01, "Ag": 0.63}, "lowest_empty_state_shares": {"O": 0.58, "Si": 0.02, "Hf": 0.04, "Sn": 0.31, "Ag": 0.05}, "threshold_shift_V": 0.503, "largest_force_left_eV_per_angstrom": 0.086, "dopants": {"Ag": {"effective_coordination_number": 2.76, "oxygen_bond_angstrom": 2.178, "share_of_its_oxygens_on_Si": 0.33, "share_of_its_oxygens_on_Hf": 0.5}, "Sn": {"effective_coordination_number": 4.73, "oxygen_bond_angstrom": 2.012, "share_of_its_oxygens_on_Si": 0.27, "share_of_its_oxygens_on_Hf": 0.59}}, "Si_O_Si_bridges": 44, "oxygens_on_one_Si": 8, "O_O_bonds": 0}, "structure_from_the_learned_potentials": {"cell_angstrom": [10.5, 10.5, 29.0], "elements": "O O O O O Si Si O Si Si Si Si O O O O O O Si O O O Si O Si Si O Si Si O O O O O O Si O O O O Si O O O O Si Si Si O O O Si Si Si O O O O O O O Si O O O Si O O Si Si O O Hf O O O Hf Hf O O O O Hf O O Hf O O Hf O Hf O O O Hf O O O O O Hf Hf O O O O O O O Hf O O O O O O O Hf Hf Hf Hf O O O O O Hf O O Hf Hf O O Hf Hf O O Hf Hf O Hf Hf O O O Sn O O O O O Sn Ag Sn O Sn Sn O O O Sn O O Ag O", "tags": "000111011101001011000011101100111010001100010100101011000010011110001111122112112121112111222211122221122222211211121122211122222212112112111221111111111111111111111", "positions_angstrom": [[0.65, 7.372, 8.52], [7.923, 1.244, 8.749], [8.606, 9.774, 5.736], [1.452, 4.466, 15.38], [3.086, 0.145, 10.71], [8.219, 6.551, 9.782], [7.054, 9.508, 6.178], [7.133, 6.374, 10.944], [8.037, 2.814, 9.091], [6.284, 5.919, 12.222], [3.577, 5.791, 7.111], [3.828, 9.312, 13.527], [9.646, 9.429, 8.044], [1.666, 3.479, 5.184], [8.998, 7.944, 10.015], [0.365, 2.667, 7.282], [1.3, 4.177, 9.993], [2.624, 6.093, 11.135], [6.63, 6.561, 6.914], [2.725, 1.775, 6.805], [2.504, 6.864, 6.512], [7.392, 6.573, 8.358], [10.352, 2.029, 12.284], [10.347, 3.691, 12.056], [5.421, 3.38, 10.953], [6.426, 0.661, 8.486], [5.581, 0.285, 9.825], [10.264, 4.145, 10.492], [10.016, 9.482, 6.475], [9.395, 3.806, 5.411], [9.441, 2.925, 9.836], [9.385, 5.434, 10.037], [4.83, 10.022, 12.437], [0.58, 0.2, 6.292], [4.942, 1.985, 11.599], [1.262, 1.297, 7.295], [8.175, 3.65, 7.724], [7.003, 2.709, 5.485], [6.659, 3.251, 9.883], [4.064, 4.01, 10.302], [0.353, 3.848, 6.135], [1.536, 0.612, 8.724], [5.041, 6.431, 7.202], [0.828, 1.347, 11.176], [3.737, 4.37, 6.365], [3.337, 6.669, 12.455], [5.783, 1.675, 5.794], [3.136, 2.977, 5.8], [8.978, 3.559, 15.142], [4.432, 2.27, 5.067], [2.823, 10.317, 14.284], [7.929, 3.869, 6.138], [2.738, 4.911, 10.028], [1.533, 0.24, 10.281], [6.676, 9.743, 7.751], [6.801, 7.912, 6.009], [5.627, 1.62, 7.428], [6.175, 0.134, 5.352], [4.923, 6.783, 12.182], [0.434, 5.36, 6.752], [0.163, 8.031, 6.059], [10.283, 8.548, 9.25], [0.713, 9.331, 10.319], [7.007, 6.278, 13.623], [2.883, 8.184, 12.8], [0.928, 6.899, 6.965], [2.892, 5.455, 8.542], [7.207, 5.324, 6.027], [4.612, 0.475, 11.12], [2.988, 4.95, 15.151], [0.727, 1.812, 13.676], [3.036, 5.722, 13.722], [10.376, 0.807, 18.54], [1.536, 0.137, 21.92], [10.28, 8.242, 23.93], [6.779, 7.128, 20.274], [6.879, 6.036, 18.311], [3.283, 1.553, 22.404], [1.578, 7.254, 18.368], [10.349, 7.164, 20.311], [6.784, 0.183, 23.875], [1.638, 10.033, 17.996], [10.281, 6.802, 22.407], [4.175, 4.074, 18.083], [3.339, 1.229, 16.672], [8.49, 3.362, 19.94], [5.032, 7.916, 22.116], [3.285, 7.142, 20.267], [1.574, 8.518, 19.875], [5.022, 6.921, 18.402], [5.032, 9.39, 23.505], [8.543, 5.388, 21.921], [3.282, 0.184, 23.876], [8.529, 7.914, 22.119], [3.333, 0.672, 18.711], [3.283, 9.594, 20.013], [8.877, 1.479, 12.329], [6.778, 8.242, 23.933], [5.032, 2.668, 22.113], [6.784, 5.432, 23.876], [5.032, 4.139, 23.504], [1.494, 3.456, 19.99], [7.138, 7.228, 16.597], [10.285, 5.433, 23.88], [3.282, 5.434, 23.878], [3.283, 8.244, 23.931], [8.543, 0.136, 21.921], [1.535, 5.386, 21.921], [10.284, 0.182, 23.878], [10.344, 5.978, 18.518], [1.56, 1.942, 18.696], [8.533, 2.665, 22.118], [3.23, 4.5, 20.205], [10.1, 1.87, 20.279], [8.659, 4.681, 18.121], [1.532, 7.915, 22.12], [6.665, 4.386, 19.678], [3.18, 5.848, 18.481], [3.281, 6.804, 22.406], [6.78, 6.803, 22.407], [1.533, 9.389, 23.506], [6.912, 1.832, 20.264], [8.574, 2.08, 18.235], [3.367, 1.924, 20.354], [5.037, 0.14, 21.92], [10.284, 2.992, 23.928], [8.533, 9.388, 23.506], [6.781, 2.994, 23.929], [1.535, 2.665, 22.116], [1.535, 4.138, 23.505], [8.583, 8.6, 20.039], [3.285, 2.993, 23.93], [6.87, 9.619, 19.96], [4.895, 3.394, 19.958], [6.782, 1.555, 22.405], [1.43, 4.706, 18.333], [8.594, 9.941, 17.896], [8.536, 4.138, 23.505], [5.054, 8.43, 19.803], [3.271, 6.003, 16.357], [6.755, 0.605, 18.557], [10.284, 1.552, 22.404], [5.034, 5.389, 21.919], [7.979, 8.987, 14.92], [3.997, 3.689, 15.056], [4.785, 2.821, 16.619], [5.096, 1.888, 18.534], [8.571, 7.307, 18.542], [10.196, 4.406, 20.1], [6.555, 1.776, 16.475], [0.308, 1.418, 16.444], [6.474, 7.706, 14.83], [1.645, 7.458, 15.667], [0.308, 2.958, 15.16], [10.331, 9.674, 19.817], [1.756, 0.048, 15.921], [7.884, 3.326, 16.696], [10.074, 6.69, 16.617], [0.261, 9.23, 15.64], [5.946, 4.346, 12.139], [9.056, 8.392, 16.53], [5.088, 9.895, 18.288], [6.332, 4.514, 16.828], [8.458, 0.013, 13.624], [4.76, 8.575, 14.657]]}, "structure_after_r2SCAN": {"cell_angstrom": [10.5, 10.5, 29.0], "elements": "O O O O O Si Si O Si Si Si Si O O O O O O Si O O O Si O Si Si O Si Si O O O O O O Si O O O O Si O O O O Si Si Si O O O Si Si Si O O O O O O O Si O O O Si O O Si Si O O Hf O O O Hf Hf O O O O Hf O O Hf O O Hf O Hf O O O Hf O O O O O Hf Hf O O O O O O O Hf O O O O O O O Hf Hf Hf Hf O O O O O Hf O O Hf Hf O O Hf Hf O O Hf Hf O Hf Hf O O O Sn O O O O O Sn Ag Sn O Sn Sn O O O Sn O O Ag O", "tags": "000111011101001011000011101100111010001100010100101011000010011110001111122112112121112111222211122221122222211211121122211122222212112112111221111111111111111111111", "positions_angstrom": [[0.65, 7.372, 8.52], [7.923, 1.244, 8.749], [8.606, 9.774, 5.736], [1.472, 4.574, 15.405], [3.082, 0.142, 10.707], [8.209, 6.57, 9.779], [7.054, 9.508, 6.178], [7.134, 6.391, 10.951], [8.008, 2.82, 9.089], [6.25, 5.934, 12.199], [3.577, 5.791, 7.111], [3.838, 9.354, 13.524], [9.646, 9.429, 8.044], [1.666, 3.479, 5.184], [8.992, 7.959, 10.018], [0.365, 2.667, 7.282], [1.276, 4.181, 9.951], [2.542, 6.125, 11.129], [6.63, 6.561, 6.914], [2.725, 1.775, 6.805], [2.504, 6.864, 6.512], [7.392, 6.573, 8.358], [10.399, 2.089, 12.278], [10.391, 3.746, 12.043], [5.392, 3.404, 10.943], [6.426, 0.661, 8.486], [5.582, 0.29, 9.827], [10.247, 4.174, 10.475], [10.016, 9.482, 6.475], [9.395, 3.806, 5.411], [9.392, 2.951, 9.871], [9.379, 5.461, 10.024], [4.839, 10.06, 12.436], [0.58, 0.2, 6.292], [4.912, 2.005, 11.579], [1.262, 1.297, 7.295], [8.175, 3.65, 7.724], [7.003, 2.709, 5.485], [6.611, 3.257, 9.853], [4.028, 4.054, 10.342], [0.353, 3.848, 6.135], [1.536, 0.612, 8.724], [5.041, 6.431, 7.202], [0.84, 1.361, 11.177], [3.737, 4.37, 6.365], [3.301, 6.732, 12.412], [5.783, 1.675, 5.794], [3.136, 2.977, 5.8], [9.006, 3.786, 15.158], [4.432, 2.27, 5.067], [2.868, 10.362, 14.324], [7.929, 3.869, 6.138], [2.701, 4.935, 10.028], [1.53, 0.242, 10.278], [6.676, 9.743, 7.751], [6.801, 7.912, 6.009], [5.627, 1.62, 7.428], [6.175, 0.134, 5.352], [4.883, 6.786, 12.098], [0.434, 5.36, 6.752], [0.163, 8.031, 6.059], [10.282, 8.549, 9.248], [0.707, 9.338, 10.322], [6.939, 6.293, 13.621], [2.889, 8.258, 12.762], [0.928, 6.899, 6.965], [2.892, 5.455, 8.542], [7.207, 5.324, 6.027], [4.604, 0.49, 11.11], [2.988, 5.102, 15.152], [0.798, 1.92, 13.67], [3.003, 5.829, 13.709], [10.388, 1.026, 18.522], [1.543, 0.338, 21.925], [10.288, 8.443, 23.935], [6.783, 7.339, 20.286], [6.883, 6.244, 18.332], [3.291, 1.754, 22.408], [1.583, 7.479, 18.371], [10.357, 7.38, 20.322], [6.792, 0.384, 23.88], [1.68, 10.25, 17.99], [10.289, 7.003, 22.412], [4.153, 4.273, 18.102], [3.357, 1.44, 16.668], [8.508, 3.564, 19.953], [5.039, 8.117, 22.121], [3.288, 7.371, 20.273], [1.588, 8.737, 19.881], [5.03, 7.132, 18.418], [5.04, 9.59, 23.51], [8.551, 5.589, 21.926], [3.29, 0.385, 23.881], [8.537, 8.115, 22.124], [3.347, 0.898, 18.711], [3.285, 9.827, 20.024], [8.91, 1.594, 12.373], [6.786, 8.443, 23.938], [5.04, 2.869, 22.118], [6.791, 5.634, 23.88], [5.04, 4.34, 23.509], [1.51, 3.682, 20.003], [7.144, 7.39, 16.601], [10.293, 5.634, 23.885], [3.29, 5.635, 23.883], [3.291, 8.445, 23.936], [8.551, 0.337, 21.926], [1.542, 5.587, 21.926], [10.292, 0.383, 23.883], [10.351, 6.198, 18.522], [1.566, 2.159, 18.716], [8.54, 2.866, 22.123], [3.242, 4.746, 20.224], [10.107, 2.069, 20.284], [8.668, 4.883, 18.13], [1.539, 8.116, 22.125], [6.673, 4.589, 19.7], [3.187, 6.068, 18.468], [3.288, 7.005, 22.41], [6.788, 7.004, 22.412], [1.54, 9.59, 23.511], [6.942, 2.027, 20.271], [8.605, 2.292, 18.239], [3.375, 2.153, 20.361], [5.045, 0.342, 21.925], [10.292, 3.193, 23.933], [8.54, 9.589, 23.51], [6.788, 3.194, 23.934], [1.543, 2.866, 22.121], [1.542, 4.339, 23.51], [8.592, 8.802, 20.056], [3.292, 3.194, 23.935], [6.892, 9.826, 19.952], [4.889, 3.622, 19.981], [6.789, 1.756, 22.41], [1.438, 4.93, 18.362], [8.582, 10.153, 17.839], [8.544, 4.339, 23.51], [5.059, 8.655, 19.809], [3.246, 6.179, 16.35], [6.77, 0.82, 18.552], [10.292, 1.753, 22.409], [5.041, 5.59, 21.924], [8.038, 8.996, 14.826], [4.05, 3.887, 15.072], [4.817, 3.034, 16.642], [5.116, 2.112, 18.55], [8.57, 7.517, 18.557], [10.204, 4.616, 20.118], [6.582, 1.978, 16.507], [0.349, 1.616, 16.434], [6.505, 7.76, 14.801], [1.64, 7.641, 15.679], [0.3, 3.103, 15.098], [10.332, 9.884, 19.782], [1.784, 0.224, 15.924], [7.909, 3.523, 16.704], [10.068, 6.889, 16.631], [0.269, 9.423, 15.681], [5.947, 4.353, 12.129], [9.059, 8.592, 16.517], [5.094, 10.111, 18.31], [6.342, 4.69, 16.848], [8.49, 0.053, 13.568], [4.778, 8.59, 14.627]]}, "run_times": ["melt and quench of 2 cells with the learned potential PET-MAD, 64 runs (165 atoms): 2,189 to 5,012 s each on 4 vCPUs (AMD EPYC, Intel Xeon).", "r²SCAN relaxation, 127 runs (165 atoms): 136 to 1,533 s each on 16 vCPUs (AMD EPYC, Intel Xeon).", "HSE06 single point, 4 runs (165 atoms): 758 to 1,166 s each on 16 vCPUs (Intel Xeon)."]}